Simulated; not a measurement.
{"formula": "ZrTi", "space_group": "Amm2", "property": "surface energy and work function", "of": {"face": "(0 1 0)", "termination": "Zr, with Zr at 0.08 Å and 2 Ti at 1.62 Å beneath it as cut"}, "method": {"name": "r²SCAN on a slab", "program": "dft", "known_error": "In our r²SCAN tests, work functions were 0.2 eV too low on average and up to 0.7 (37 faces of 16 crystals), and five elements' mean surface energies within 21% of measurement; compounds' are untested."}, "notes": ["The surface stress is rough: in our test on one face of a metal, it went from 0.8 to 1.9 N/m with the mesh and the thickness.", "The cut breaks 31.3 Zr–Zr (3.12 to 3.31 Å) and 15.7 Zr–Ti (3.44 to 3.48 Å) bonds per nm², for the two new faces together.", "The slab is bare and stoichiometric. A learned potential (PET-OMat) chose its cut and starting positions, from which r²SCAN relaxed it. A reconstruction may have been missed, and no other thickness was tried."], "values": {"surface_energy_J_per_m2": 1.53, "work_function_eV": 3.03, "tensile_surface_stress_averaged_over_directions_N_per_m": 2.4, "outer_atoms_move_out_from_slab_middle_A": {"Zr": -0.02}}, "structure": {"cell": {"a": 4.81, "b": 15.959, "c": 5.312}, "sites": [["Zr", "2a", 0, 0, 0], ["Zr", "4d", 0, 0.1936, 0.0351], ["Zr", "4e", 0.5, 0.1883, 0.6546], ["Ti", "2b", 0.5, 0, 0.6532], ["Ti", "4d", 0, 0.0911, 0.5006], ["Ti", "4e", 0.5, 0.0937, 0.1825]], "relaxed_in": "r²SCAN", "starting_structure": "a calculated one from the Open Quantum Materials Database", "slab": {"atoms": 20, "thickness_A": 16.0, "surface_cell": {"a": 4.81, "b": 5.31, "gamma": 90.0}}}, "ground_state": {"method": "r²SCAN", "program": "dft", "energy_above_hull_meV_per_atom": 45, "magnetic_order": "none"}, "run_times": {"this_property": ["The learned potential PET-OMat, first guess at the structure, which DFT may not use (10 atoms): 8 s on 4 vCPUs (Intel Xeon).", "The learned potential PET-OMat, screening and relaxations of candidate slabs, 3 runs (at most 112 atoms): from 21 s (1 face) to 2.5 min (13 faces) on 16 vCPUs (Intel Xeon), summing to 3.7 min.", "r²SCAN relaxation in a fixed cell, 4 runs (cell with vacuum): from 78 s (20 atoms, 56 k-points, 6 steps) to 4.8 min (30 atoms, 49 k-points, 8 steps) on 16 vCPUs (Intel Xeon), summing to 12 min.", "r²SCAN single point, 7 runs: from 28 s (20 atoms, 132 k-points, cell with vacuum) to 3.2 min (30 atoms, 84 k-points, cell with vacuum) on 16 vCPUs, summing to 10 min.", "Together these used 7.1 vCPU-hours.", "These runs were for 4 cuts of its faces together."]}}